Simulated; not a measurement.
{"formula": "La2PdAu3Ge4", "space_group": "P4mm", "property": "surface energy and work function", "of": {"face": "(0 0 1)", "terminations": ["La, with Au at 1.22 Å beneath it as cut", "Ge, with 2 Au at 1.39 Å beneath it as cut"]}, "method": {"name": "r²SCAN on a slab", "program": "dft", "known_error": "In our r²SCAN tests, work functions were 0.2 eV too low on average and up to 0.7 (37 faces of 16 crystals), and five elements' mean surface energies within 21% of measurement; compounds' are untested."}, "notes": ["The surface stress is rough: in our test on one face of a metal, it went from 0.8 to 1.9 N/m with the mesh and the thickness.", "The cut breaks 20.1 La–Au (3.47 Å), 20.1 La–Ge (3.40 Å) and 5.0 Au–Ge (2.50 Å) bonds per nm², for the two new faces together.", "The slab's two sides differ, so its energy and stress are their means, and any pair of numbers is in the order of the terminations.", "The slab is bare and stoichiometric. A learned potential (PET-OMat) chose its cut and starting positions, from which r²SCAN relaxed it, with its middle held. A reconstruction may have been missed, and no other thickness was tried.", "The values leave out spin–orbit coupling."], "structure": {"cell": {"a": 4.459, "c": 10.365}, "sites": [["La", "1a", 0, 0, 0], ["La", "1b", 0.5, 0.5, 0.4947], ["Pd", "1a", 0, 0, 0.3634], ["Au", "1b", 0.5, 0.5, 0.1179], ["Au", "2c", 0.5, 0, 0.743], ["Ge", "1a", 0, 0, 0.6016], ["Ge", "1b", 0.5, 0.5, 0.8771], ["Ge", "2c", 0.5, 0, 0.2515]], "relaxed_in": "r²SCAN", "starting_structure": "a calculated one, made by putting other elements into a structure from the Materials Project or the Crystallography Open Database and relaxing it with the learned potential PET-OMat", "slab": {"atoms": 20, "thickness_A": 20.7, "surface_cell": {"a": 4.46, "b": 4.46, "gamma": 90.0}}}, "values": {"mean_surface_energy_J_per_m2": 1.29, "work_function_eV": [2.87, 4.59], "mean_tensile_surface_stress_averaged_over_directions_N_per_m": 0.7, "outer_atoms_move_out_from_slab_middle_A": [{"La": -0.31}, {"Ge": -0.16}]}, "ground_state": {"method": "r²SCAN", "program": "dft", "energy_above_hull_meV_per_atom": 0, "magnetic_order": "none"}, "notes_on_the_results": {"notes": ["Another cut of this face gives 1.39 J/m², as the mean of its two sides."]}, "run_times": {"this_property": ["The learned potential PET-OMat, first guess at the structure, which DFT may not use (10 atoms): 8 s on 4 vCPUs (AMD EPYC).", "The learned potential PET-OMat, screening and relaxations of candidate slabs, 3 runs (at most 112 atoms): from 33 s (1 face) to 4.7 min (13 faces) on 16 vCPUs (AMD EPYC), summing to 6.0 min.", "r²SCAN relaxation in a fixed cell, 5 runs (cell with vacuum): from 40 s (20 atoms, 81 k-points, 5 steps) to 8.1 min (80 atoms, 9 k-points, 6 steps) on 16 vCPUs (Intel Xeon), summing to 14 min.", "r²SCAN single point, 10 runs: from 25 s (10 atoms, 1,183 k-points) to 3.7 min (80 atoms, 25 k-points, cell with vacuum) on 16 vCPUs (Intel Xeon), summing to 15 min.", "Together these used 9.3 vCPU-hours.", "These runs were for 5 cuts of its faces together."]}}